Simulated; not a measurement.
{"reaction": "SiEtCl3 → SiHCl3 + C2H4", "what": "β-Hydride elimination from Et in trichloro(ethyl)silane, in the gas", "ligands": {"Et": "ethyl"}, "about": "Each species is calculated as one uncharged molecule in vacuum, in its lowest form found, whatever its form in a real solid, liquid or vapour. Molecules are chosen to fill series, and some have never been made.", "series": ["β-Hydride elimination from Et in MEtCl3, in the gas", "β-Hydride elimination from X in SiCl3X, in the gas", "β-Hydride elimination from Et in SiEtZ3, in the gas"], "method": {"program": "The DFT code, in Gaussian basis sets, with all electrons and scalar relativity (X2C).", "structures": "Shapes, conformers and spins were searched with the learned potential OrbMol-v2. The lowest few of each spin were then relaxed in PBE0-D3(BJ), which also gave the harmonic vibrations. That used x2c-TZVPPall on C and H, and the energies' basis on other atoms.", "energies": "Single points on those structures, each with a search for lower electronic states, in x2c-TZVPPall (quadruple zeta from K on) with added diffuse functions, and with no counterpoise correction. Open shells are unrestricted, and so is a singlet where that lowers it. Each species has the spin that is lowest in ωB97M-V, which is the main method. ωB97M(2) is a double hybrid.", "CCSD(T)": "On restricted Hartree–Fock orbitals, in x2c-TZVPPall, plus MP2's change on going to x2c-QZVPPall with added diffuse functions. Hf to Hg instead have cc-pwCVTZ-PP and cc-pwCVQZ-PP, with core potentials. The valence is correlated, with any shells just under it, and the rest is frozen. It isn't extrapolated to a complete basis.", "thermal_terms": "An ideal gas at 1 bar, of rigid rotors with PBE0-D3(BJ)'s unscaled harmonic vibrations. The entropy of modes under about 100 cm⁻¹ is damped by Grimme's formula. Only one conformer counts, so entropies and free energies of floppy molecules are rough. All the methods share these terms, and the spin–orbit shift.", "charges_and_bond_orders": "Intrinsic charges and spin populations come from the DFT code's own form of intrinsic atomic orbitals, and bond orders are Wiberg–Mayer indices in similar orbitals.", "spin_orbit_coupling": "Only degenerate radicals' first-order lowering is counted, from their PBE0 orbitals, or for a free atom from the DFT code's built-in PBE atom."}, "check_against_measurements": "This kind of step is unchecked, as the check had no such case. On 16 measured enthalpies of reductive elimination (of H2, CH4, SiH4 or a halogen, mostly from groups 13 and 14), ωB97M-V is off by a mean of 11 kJ/mol (3.7%), and passes the marks that were set beforehand.", "check_of_the_search": "Of 139 random reactions that were searched again, with 2.5 times the effort and other random starts, 0 of 263 species and 2 of 32 saddles came out over 4 kJ/mol lower. The largest fall in a barrier was 41 kJ/mol (13%). The reaction enthalpies moved by a mean of 0.1 kJ/mol (0.04%). That leaves out 1 whose repeat hadn't ended.", "products_less_reactants": {"enthalpy_at_298_K_kJ_per_mol": {"ωB97M-V": 150.1, "PBE0-D3(BJ)": 163.2, "r²SCAN-D4": 154.4, "ωB97M(2)": 150.2, "CCSD(T)": 142.8}, "agreement": "The 5 values agree on its sign. They span 20 kJ/mol, or 14% of ωB97M-V's.", "its_parts_kJ_per_mol": {"ωB97M-V electronic energy": 164.9, "spin–orbit shift": 0.0, "PBE0-D3(BJ) zero-point energy": -16.6, "heating to 298 K": 1.8}, "PBE0-D3(BJ)_entropy_at_298_K_J_per_mol_K": 147, "ωB97M-V_Gibbs_energy_at_1_bar_kJ_per_mol": {"298 K": 106, "500 K": 75, "700 K": 45}, "D3(BJ)_dispersion's_part_of_PBE0's_value_kJ_per_mol": 12.3}, "barrier": {"path": "One step, in the reactant's spin, in which a hydrogen moves from the ligand's β carbon to the centre, through a four-membered ring. No other mechanism was searched, and one may be faster.", "search": "It's the lowest found in 16 tries with the learned potential OrbMol-v2, refined in PBE0-D3(BJ). It was followed downhill to both sides in PBE0-D3(BJ) too.", "check_against_measurements": "This reaction counts as unchecked, as the check had too few cases like it. A check on 9 measured activation energies (of β-hydride elimination from alkyls of B, Al and Ga, and of the decay of SiH4, Si2H6 and GeH4) missed its marks, as only 5 gave a saddle in PBE0. With ωB97M-V added for such saddles, 9 of the same cases give one, and ωB97M-V is off by a mean of 10 kJ/mol (6.3%), and most on Si2H6, whose saddle lies under its products. Its changes between like molecules are 83% off, and too few are clear for a verdict.", "from_the_separate_reactants_to_the_saddle_without_tunnelling": {"enthalpy_at_298_K_kJ_per_mol": {"ωB97M-V": 351.5, "PBE0-D3(BJ)": 343.3, "r²SCAN-D4": 335.8, "ωB97M(2)": 359.0, "CCSD(T)": 357.0}, "agreement": "The 5 values agree on its sign. They span 23 kJ/mol, or 7% of ωB97M-V's.", "its_parts_kJ_per_mol": {"ωB97M-V electronic energy": 363.1, "spin–orbit shift": 0.0, "PBE0-D3(BJ) zero-point energy": -10.0, "heating to 298 K": -1.5}, "PBE0-D3(BJ)_entropy_at_298_K_J_per_mol_K": -12, "ωB97M-V_Gibbs_energy_at_1_bar_kJ_per_mol": {"298 K": 355, "500 K": 357, "700 K": 360}, "D3(BJ)_dispersion's_part_of_PBE0's_value_kJ_per_mol": -1.9}, "saddle_in_PBE0-D3(BJ)": {"imaginary_wavenumber_cm⁻¹": 410, "breaking": [{"bond": "C–H", "length_Å": 1.878, "order": 0.12}, {"bond": "Si–C", "length_Å": 2.14, "order": 0.4}], "forming": [{"bond": "Si–H", "length_Å": 1.535, "order": 0.61}], "moving_hydrogen's_intrinsic_charge_e": -0.15, "centre's_intrinsic_charge_e": 1.06, "atoms_Å": "Si 0.000 0.000 0.000; C -2.186 -0.167 -0.590; C -1.879 -0.861 0.556; H -0.630 0.667 -1.231; H -2.587 0.838 -0.550; H -2.201 -0.656 -1.556; H -1.677 -1.923 0.517; H -2.064 -0.423 1.528; Cl 0.226 1.924 0.774; Cl 1.038 -1.214 -1.342; Cl 0.828 -0.945 1.720"}}, "rates": {"method": "Transition-state theory for this one path, with no tunnelling or recrossing. It's capped where the step or its reverse would outrun the collisions of hard spheres 5 Å across. It's the forward rate alone, in the high-pressure limit, so a small molecule at a reactor's pressure can be far slower, and a surface far faster. The rates aren't checked against measurements, and an error of 10 kJ/mol changes one 8-fold at 300 °C. The methods share their entropies, whose error can be tenfold too, and isn't in the spread.", "200 °C": {"log10_of_the_rate_per_s": {"ωB97M-V": -26.4, "PBE0-D3(BJ)": -25.5, "r²SCAN-D4": -24.7, "ωB97M(2)": -27.3, "CCSD(T)": -27.0}, "spread_across_methods_in_powers_of_ten": 2.6, "in_ωB97M-V": {"set_by": "the saddle", "ΔH_kJ_per_mol": 351, "log10_of_the_prefactor_of_exp(−ΔH/RT)_per_s": 12.3}}, "300 °C": {"log10_of_the_rate_per_s": {"ωB97M-V": -19.6, "PBE0-D3(BJ)": -18.8, "r²SCAN-D4": -18.2, "ωB97M(2)": -20.3, "CCSD(T)": -20.1}, "spread_across_methods_in_powers_of_ten": 2.1, "in_ωB97M-V": {"set_by": "the saddle", "ΔH_kJ_per_mol": 351, "log10_of_the_prefactor_of_exp(−ΔH/RT)_per_s": 12.4}}, "400 °C": {"log10_of_the_rate_per_s": {"ωB97M-V": -14.8, "PBE0-D3(BJ)": -14.1, "r²SCAN-D4": -13.6, "ωB97M(2)": -15.4, "CCSD(T)": -15.2}, "spread_across_methods_in_powers_of_ten": 1.8, "in_ωB97M-V": {"set_by": "the saddle", "ΔH_kJ_per_mol": 350, "log10_of_the_prefactor_of_exp(−ΔH/RT)_per_s": 12.4}}}, "species": [{"species": "SiEtCl3", "name": "trichloro(ethyl)silane", "formula": "C2H5Cl3Si", "spin": "singlet", "starts_relaxed": {"by the learned potential": 16, "by DFT, until clearly higher": 1}, "in_PBE0-D3(BJ)": {"bonds_to_the_centre": [{"ligand": "Et", "count": 1, "distances_Å": {"Si–C": 1.848}, "bond_order": 0.86, "relaxed_force_constant_N_per_m": 300, "ligand's_intrinsic_charge_e": -0.23}, {"ligand": "Cl", "count": 3, "distances_Å": {"Si–Cl": 2.042}, "bond_order": 0.89, "relaxed_force_constant_N_per_m": 283, "ligand's_intrinsic_charge_e": -0.31}], "angles_degrees": {"C–Si–Cl": [111], "Cl–Si–Cl": [108]}, "centre's_charge_e": {"intrinsic": 1.15, "Bader": 2.9}, "dipole_moment_D": 2.15, "highest_filled_level_eV": -8.97, "orbital_gap_eV": 8.58, "zero_point_energy_kJ_per_mol": 187.7, "entropy_at_298_K_J_per_mol_K": 386, "strongest_harmonic_infrared_bands_[cm⁻¹,km/mol]": [[574, 116], [602, 180], [712, 71], [724, 72], [3132, 28]], "atoms_Å": "Si 0.000 0.000 0.000; C -2.528 0.455 -1.196; C -1.837 -0.202 -0.006; H -2.345 1.530 -1.218; H -3.607 0.302 -1.149; H -2.174 0.038 -2.140; H -2.035 -1.278 0.023; H -2.202 0.208 0.940; Cl 0.512 1.976 0.050; Cl 0.825 -0.824 -1.676; Cl 0.815 -0.915 1.631"}}, {"species": "SiHCl3", "name": "trichlorosilane (TCS)", "formula": "HCl3Si", "spin": "singlet", "starts_relaxed": {"by the learned potential": 16, "by DFT, until clearly higher": 3}, "in_PBE0-D3(BJ)": {"bonds_to_the_centre": [{"ligand": "H", "count": 1, "distances_Å": {"Si–H": 1.468}, "bond_order": 0.87, "relaxed_force_constant_N_per_m": 304, "ligand's_intrinsic_charge_e": -0.12}, {"ligand": "Cl", "count": 3, "distances_Å": {"Si–Cl": 2.03}, "bond_order": 0.91, "relaxed_force_constant_N_per_m": 300, "ligand's_intrinsic_charge_e": -0.3}], "angles_degrees": {"Cl–Si–Cl": [109, 110], "Cl–Si–H": [109]}, "centre's_charge_e": {"intrinsic": 1.02, "Bader": 2.89}, "dipole_moment_D": 0.8, "highest_filled_level_eV": -9.41, "orbital_gap_eV": 8.99, "zero_point_energy_kJ_per_mol": 37.0, "entropy_at_298_K_J_per_mol_K": 315, "strongest_harmonic_infrared_bands_[cm⁻¹,km/mol]": [[248, 6], [493, 23], [600, 275], [796, 242], [2303, 48]], "atoms_Å": "Si 0.000 0.000 0.000; H 1.067 -0.808 -0.602; Cl 0.618 1.927 0.159; Cl -0.438 -0.725 1.845; Cl -1.654 -0.085 -1.173"}}, {"species": "C2H4", "name": "ethylene", "formula": "C2H4", "smiles": "C=C", "spin": "singlet"}], "run_times": ["search over shapes, conformers and spins, with the learned potential OrbMol-v2, 3 runs (5 to 11 atoms): 14 to 46 s each on 4 vCPUs (AMD EPYC).", "PBE0-D3(BJ) relaxations and vibrations, in the DFT code, 3 runs (5 to 11 atoms): 10 to 173 s each on 4 vCPUs (AMD EPYC).", "single points in four functionals, with PBE0's charges and bond orders, in the DFT code, 4 runs (5 to 11 atoms): 17 to 98 s each on 4 vCPUs (AMD EPYC).", "CCSD(T) in a triple-zeta basis, and MP2 in a quadruple-zeta one, in the DFT code, 2 runs (11 atoms): 52 to 55 s each on 16 vCPUs (AMD EPYC).", "CCSD(T) in a triple-zeta basis, and MP2 in a quadruple-zeta one, in the DFT code (5 atoms): 10 s on 8 vCPUs (AMD EPYC).", "CCSD(T) in a triple-zeta basis, and MP2 in a quadruple-zeta one, in the DFT code (6 atoms): 5 s on 4 vCPUs (AMD EPYC).", "search for the saddle point, with the learned potential OrbMol-v2 (11 atoms): 95 s on 4 vCPUs (AMD EPYC).", "PBE0-D3(BJ) saddle search and vibrations, in the DFT code (11 atoms): 326 s on 4 vCPUs (AMD EPYC)."]}